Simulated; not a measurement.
{"material": "monolayer MoSe₂ on Cu(111)", "family": "contacts to monolayer semiconductors", "design": {"channel": "MoSe2", "contact": "Cu", "face": null}, "system": "monolayer MoSe₂ on Cu(111)", "channel": "MoSe₂", "contact": "Cu", "contact_structure": "fcc", "contact_face": "(111)", "method": "One unstrained sheet on a slab of the contact, relaxed in r²SCAN+rVV10 by our DFT code, with 0.1 eV of Gaussian smearing, from a structure that the learned potential PET-MAD had chosen and relaxed. The free sheet's HSE06 band edges, with spin–orbit shifts from r²SCAN in VASP, are placed by the electrostatic potential at the sheet's innermost atoms. The values are the cells' weighted mean.", "check_against_measurements": {"summary": "Against published spectra of 18 monolayers on clean conductors (such as those of Bruix et al.), hole barriers were 0.20 eV off (root mean square, and 0.64 at worst), and the change from one channel to another 0.13 eV off, while three monolayer transistors' electron barriers (Xing et al. and Liu et al.) were 0.16 to 0.63 eV under the calculated ones. The change from one contact to another is much less sure: in those spectra it was 0.23 eV off, no better than predicting no change (0.20), and in devices, mostly of thicker flakes that were calculated as one sheet, it was 0.34 eV off against 0.42, a gain that rests on one laboratory's series, with only 5 of 14 large calculated changes measured at half their size or more. One more measured contact gave no result, as its relaxation didn't settle. A later comparison, with one spectrum each of MoSSe, WSSe, PtTe₂, phosphorene, arsenene and PbI₂ (such as that of Sakano et al.), was worse: their hole barriers were 0.38 eV off (0.73 for phosphorene), and a change of channel 0.41 eV, against 0.73 for predicting none. Beyond those, only the dichalcogenides of Mo and W, PtSe₂, InSe and GaSe were compared. The other properties, the metallic compounds and most of the other contacts weren't.", "properties": {"electron barrier": {"bar": "missed, with an error of 0.23 eV in a change of contact in spectra, against 0.20 for predicting no change, though it met the bar in devices and, over all the spectra, for a change of channel", "least_change_taken_as_resolved": "0.45 eV"}, "hole barrier": {"bar": "missed, with an error of 0.23 eV in a change of contact in spectra, against 0.20 for predicting no change, though it met the bar in devices and, over all the spectra, for a change of channel", "least_change_taken_as_resolved": "0.45 eV"}}, "failed": {"a barrier's change between two contacts, against spectra": "an error in a change of 0.23 eV, against a bar of 0.40 and 0.20 for predicting no change, though it beat that against devices"}}, "limits": "This is an ideal, clean and static contact to an undoped sheet, unlike a metal that is evaporated straight onto one. The free sheet's edges are moved rigidly, which leaves out the contact's screening of the gap and the mixing of their states. Barriers read from transistors can be far lower. Only pure Fe, Co and Ni have spin, and no charge density wave is looked for. The sheet can shift one thin slab's work function by up to about 0.3 eV.", "caution": "Some of these results are doubtful; see the notes after them.", "definitions": "The electron barrier is the sheet's conduction edge less the Fermi level, and the hole barrier the Fermi level less its valence edge. The spacing is between the two facing planes of atoms. The work of separation parts the two without letting either relax.", "free_sheet": {"structure": "2H", "lattice_A": [3.304, 3.304], "ionisation_energy_eV": 5.622, "electron_affinity_eV": 3.817}, "values": {"electron_barrier_eV": 0.588, "hole_barrier_eV": 1.217, "work_function_of_slab_underside_eV": 4.958, "vacuum_level_change_on_adding_sheet_eV": -0.573, "rigid_work_of_separation_J_per_m2": 0.913, "spacing_between_outer_planes_A": 2.485}, "cells": [{"contact_thickness": "5 planes", "contact_strains": [-0.0082, -0.0082], "area_A2": 37.81, "weight": 0.5, "values": {"electron_barrier_eV": 0.57, "hole_barrier_eV": 1.235, "work_function_of_slab_underside_eV": 4.966, "vacuum_level_change_on_adding_sheet_eV": -0.603, "rigid_work_of_separation_J_per_m2": 0.894, "spacing_between_outer_planes_A": 2.483}, "largest_force_eV_per_A": 0.023, "structure_from_learned_potential": {"cell_A": [[6.607, 0.0, 0.0], [-3.304, 5.722, 0.0], [0.0, 0.0, 28.034]], "symbols": ["Mo", "Se", "Se", "Mo", "Se", "Se", "Mo", "Se", "Se", "Mo", "Se", "Se", "Cu", "Cu", "Cu", "Cu", "Cu", "Cu", "Cu", "Cu", "Cu", "Cu", "Cu", "Cu", "Cu", "Cu", "Cu", "Cu", "Cu", "Cu", "Cu", "Cu", "Cu", "Cu", "Cu", "Cu", "Cu", "Cu", "Cu", "Cu", "Cu", "Cu", "Cu", "Cu", "Cu", "Cu", "Cu"], "positions_A": [[-0.228, 0.696, 19.362], [-0.23, 2.606, 21.029], [-0.214, 2.605, 17.722], [-1.873, 3.581, 19.362], [-1.883, 5.477, 21.034], [-1.881, 5.478, 17.689], [3.06, 0.713, 19.362], [3.081, 2.621, 21.028], [3.076, 2.635, 17.724], [1.42, 3.572, 19.376], [1.412, 5.482, 21.03], [1.405, 5.47, 17.72], [0.008, -0.006, 15.207], [2.343, 0.816, 15.208], [0.444, 2.467, 15.261], [-1.414, 4.103, 15.207], [4.717, 1.638, 15.206], [2.834, 3.244, 15.26], [0.966, 4.926, 15.26], [2.36, 4.632, 13.187], [-1.888, 5.45, 13.187], [-0.472, 1.362, 13.187], [4.248, 2.997, 13.187], [3.776, 0.545, 13.187], [1.888, 2.18, 13.187], [0.0, 3.815, 13.187], [1.416, 3.542, 11.125], [3.776, 4.36, 11.125], [5.192, 0.272, 11.125], [3.304, 1.907, 11.125], [-0.472, 5.177, 11.125], [0.944, 1.09, 11.125], [-0.944, 2.725, 11.125], [0.472, 2.452, 9.058], [2.832, 3.27, 9.058], [0.944, 4.905, 9.058], [2.36, 0.817, 9.058], [-1.416, 4.087, 9.058], [0.0, 0.0, 9.058], [4.72, 1.635, 9.058], [-0.472, 1.362, 7.0], [1.888, 2.18, 7.0], [0.0, 3.815, 7.0], [-1.888, 5.45, 7.0], [4.248, 2.997, 7.0], [2.36, 4.632, 7.0], [3.776, 0.545, 7.0]]}, "structure_after_dft": {"cell_A": [[6.607, 0.0, 0.0], [-3.304, 5.722, 0.0], [0.0, 0.0, 28.034]], "symbols": ["Mo", "Se", "Se", "Mo", "Se", "Se", "Mo", "Se", "Se", "Mo", "Se", "Se", "Cu", "Cu", "Cu", "Cu", "Cu", "Cu", "Cu", "Cu", "Cu", "Cu", "Cu", "Cu", "Cu", "Cu", "Cu", "Cu", "Cu", "Cu", "Cu", "Cu", "Cu", "Cu", "Cu", "Cu", "Cu", "Cu", "Cu", "Cu", "Cu", "Cu", "Cu", "Cu", "Cu", "Cu", "Cu"], "positions_A": [[-0.225, 0.705, 19.385], [-0.226, 2.613, 21.044], [-0.205, 2.61, 17.717], [-1.868, 3.58, 19.384], [-1.877, 5.483, 21.042], [-1.877, 5.484, 17.692], [3.071, 0.719, 19.385], [3.086, 2.625, 21.044], [3.078, 2.644, 17.718], [1.426, 3.575, 19.4], [1.42, 5.488, 21.044], [1.408, 5.471, 17.716], [0.009, -0.016, 15.207], [2.339, 0.816, 15.209], [0.446, 2.462, 15.261], [-1.406, 4.103, 15.205], [4.72, 1.635, 15.189], [2.839, 3.243, 15.262], [0.964, 4.925, 15.259], [2.36, 4.632, 13.181], [-1.888, 5.45, 13.181], [-0.472, 1.362, 13.181], [4.248, 2.997, 13.181], [3.776, 0.545, 13.181], [1.888, 2.18, 13.181], [0.0, 3.815, 13.181], [1.416, 3.542, 11.12], [3.776, 4.36, 11.12], [5.192, 0.272, 11.12], [3.304, 1.907, 11.12], [-0.472, 5.177, 11.12], [0.944, 1.09, 11.12], [-0.944, 2.725, 11.12], [0.472, 2.452, 9.06], [2.832, 3.27, 9.06], [0.944, 4.905, 9.06], [2.36, 0.817, 9.06], [-1.416, 4.087, 9.06], [0.0, 0.0, 9.06], [4.72, 1.635, 9.06], [-0.472, 1.362, 7.008], [1.888, 2.18, 7.008], [0.0, 3.815, 7.008], [-1.888, 5.45, 7.008], [4.248, 2.997, 7.008], [2.36, 4.632, 7.008], [3.776, 0.545, 7.008]]}}, {"contact_thickness": "6 planes", "contact_strains": [-0.0082, -0.0082], "area_A2": 37.81, "weight": 0.5, "values": {"electron_barrier_eV": 0.607, "hole_barrier_eV": 1.199, "work_function_of_slab_underside_eV": 4.949, "vacuum_level_change_on_adding_sheet_eV": -0.543, "rigid_work_of_separation_J_per_m2": 0.933, "spacing_between_outer_planes_A": 2.487}, "largest_force_eV_per_A": 0.017, "structure_from_learned_potential": {"cell_A": [[6.607, 0.0, 0.0], [-3.304, 5.722, 0.0], [0.0, 0.0, 30.115]], "symbols": ["Mo", "Se", "Se", "Mo", "Se", "Se", "Mo", "Se", "Se", "Mo", "Se", "Se", "Cu", "Cu", "Cu", "Cu", "Cu", "Cu", "Cu", "Cu", "Cu", "Cu", "Cu", "Cu", "Cu", "Cu", "Cu", "Cu", "Cu", "Cu", "Cu", "Cu", "Cu", "Cu", "Cu", "Cu", "Cu", "Cu", "Cu", "Cu", "Cu", "Cu", "Cu", "Cu", "Cu", "Cu", "Cu", "Cu", "Cu", "Cu", "Cu", "Cu", "Cu", "Cu"], "positions_A": [[-0.23, 0.696, 21.443], [-0.232, 2.606, 23.11], [-0.216, 2.605, 19.802], [-1.874, 3.58, 21.444], [-1.885, 5.477, 23.115], [-1.883, 5.477, 19.77], [3.059, 0.712, 21.443], [3.079, 2.62, 23.11], [3.074, 2.635, 19.805], [1.419, 3.571, 21.457], [1.411, 5.482, 23.111], [1.403, 5.47, 19.801], [0.007, -0.004, 17.288], [2.343, 0.817, 17.289], [0.444, 2.469, 17.341], [-1.414, 4.104, 17.288], [4.716, 1.639, 17.286], [2.834, 3.246, 17.341], [0.965, 4.927, 17.34], [2.36, 4.632, 15.267], [-1.888, 5.45, 15.267], [-0.472, 1.362, 15.267], [4.248, 2.997, 15.267], [3.776, 0.545, 15.267], [1.888, 2.18, 15.267], [0.0, 3.815, 15.267], [1.416, 3.542, 13.202], [3.776, 4.36, 13.202], [5.192, 0.272, 13.202], [3.304, 1.907, 13.202], [-0.472, 5.177, 13.202], [0.944, 1.09, 13.202], [-0.944, 2.725, 13.202], [0.472, 2.452, 11.127], [2.832, 3.27, 11.127], [0.944, 4.905, 11.127], [2.36, 0.817, 11.127], [-1.416, 4.087, 11.127], [0.0, 0.0, 11.127], [4.72, 1.635, 11.127], [-0.472, 1.362, 9.058], [1.888, 2.18, 9.058], [0.0, 3.815, 9.058], [-1.888, 5.45, 9.058], [4.248, 2.997, 9.058], [2.36, 4.632, 9.058], [3.776, 0.545, 9.058], [5.192, 0.272, 7.0], [0.944, 1.09, 7.0], [-0.944, 2.725, 7.0], [3.776, 4.36, 7.0], [3.304, 1.907, 7.0], [1.416, 3.542, 7.0], [-0.472, 5.177, 7.0]]}, "structure_after_dft": {"cell_A": [[6.607, 0.0, 0.0], [-3.304, 5.722, 0.0], [0.0, 0.0, 30.115]], "symbols": ["Mo", "Se", "Se", "Mo", "Se", "Se", "Mo", "Se", "Se", "Mo", "Se", "Se", "Cu", "Cu", "Cu", "Cu", "Cu", "Cu", "Cu", "Cu", "Cu", "Cu", "Cu", "Cu", "Cu", "Cu", "Cu", "Cu", "Cu", "Cu", "Cu", "Cu", "Cu", "Cu", "Cu", "Cu", "Cu", "Cu", "Cu", "Cu", "Cu", "Cu", "Cu", "Cu", "Cu", "Cu", "Cu", "Cu", "Cu", "Cu", "Cu", "Cu", "Cu", "Cu"], "positions_A": [[-0.227, 0.705, 21.467], [-0.228, 2.613, 23.127], [-0.208, 2.61, 19.799], [-1.87, 3.58, 21.467], [-1.878, 5.482, 23.124], [-1.879, 5.483, 19.773], [3.069, 0.718, 21.467], [3.085, 2.625, 23.126], [3.077, 2.643, 19.8], [1.425, 3.575, 21.481], [1.418, 5.487, 23.127], [1.406, 5.471, 19.798], [0.009, -0.016, 17.285], [2.34, 0.816, 17.286], [0.447, 2.462, 17.338], [-1.406, 4.102, 17.283], [4.72, 1.635, 17.267], [2.839, 3.243, 17.339], [0.964, 4.925, 17.336], [2.36, 4.632, 15.258], [-1.888, 5.45, 15.258], [-0.472, 1.362, 15.258], [4.248, 2.997, 15.258], [3.776, 0.545, 15.258], [1.888, 2.18, 15.258], [0.0, 3.815, 15.258], [1.416, 3.542, 13.195], [3.776, 4.36, 13.195], [5.192, 0.272, 13.195], [3.304, 1.907, 13.195], [-0.472, 5.177, 13.195], [0.944, 1.09, 13.195], [-0.944, 2.725, 13.195], [0.472, 2.452, 11.127], [2.832, 3.27, 11.127], [0.944, 4.905, 11.127], [2.36, 0.817, 11.127], [-1.416, 4.087, 11.127], [0.0, 0.0, 11.127], [4.72, 1.635, 11.127], [-0.472, 1.362, 9.063], [1.888, 2.18, 9.063], [0.0, 3.815, 9.063], [-1.888, 5.45, 9.063], [4.248, 2.997, 9.063], [2.36, 4.632, 9.063], [3.776, 0.545, 9.063], [5.192, 0.272, 7.011], [0.944, 1.09, 7.011], [-0.944, 2.725, 7.011], [3.776, 4.36, 7.011], [3.304, 1.907, 7.011], [1.416, 3.542, 7.011], [-0.472, 5.177, 7.011]]}}], "notes_on_the_results": {"notes": ["some of the sheet's atoms lie about a bond's length from the contact's, so mixed states may lie in its gap"]}, "run_times": ["starting structure from the learned potential PET-MAD, 2 runs (47 to 54 atoms): 23 to 25 s each on 16 vCPUs (Intel Xeon).", "r²SCAN+rVV10 relaxation in our DFT code, 2 runs (47 to 54 atoms): 252 to 964 s each on 16 vCPUs (AMD EPYC, Intel Xeon).", "r²SCAN+rVV10 single point in our DFT code, 2 runs (47 to 54 atoms): 209 to 291 s each on 16 vCPUs (Intel Xeon).", "r²SCAN+rVV10 single points on the whole and its two parts in our DFT code, 2 runs (47 to 54 atoms): 175 to 246 s each on 16 vCPUs (Intel Xeon)."]}